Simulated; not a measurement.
{"formula": "Mg2NiGe", "space_group": "P6_3/mmc", "property": "Bader charges", "method": {"name": "r²SCAN, with Bader's analysis of the density", "program": "our DFT code", "known_error": "In our tests on over 100 crystals, our DFT code's and VASP's mean charges of an element differed by 0.01 e in the median, and by about 0.3 e at most, in perchlorates, where our DFT code's match a calculation with all the electrons."}, "notes": ["A Bader charge is not an oxidation state: in a salt it's usually smaller, and in an alloy it also counts how the atoms share the space.", "Our own script averages the atoms' charges, and gives any maximum of the density on a bond between two like atoms of a non-metal or metalloid to those atoms.", "Electrons between the atoms, as in an electride, count as an atom's unless the density has a maximum there."], "structure": {"cell": {"a": 4.18, "c": 8.593}, "sites": [["Mg", "4f", "1/3", "2/3", 0.5866], ["Ni", "2c", "1/3", "2/3", 0.25], ["Ge", "2b", 0, 0, 0.25]], "relaxed_in": "r²SCAN", "starting_structure": "a calculated one from the Alexandria database"}, "values": {"mean_charges_e": {"Mg": 1.51, "Ni": -1.87, "Ge": -1.15}, "mean_basin_volumes_Å3": {"Mg": 6.7, "Ni": 26.1, "Ge": 25.6}}, "ground_state": {"method": "r²SCAN", "program": "our DFT code", "energy_above_hull_meV_per_atom": 96, "magnetic_order": "none"}, "run_times": {"this_property": ["Our DFT code, r²SCAN single point with Bader charges (8 atoms, 864 k-points): 24 s on 4 vCPUs (AMD EPYC)."]}}